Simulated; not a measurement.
{"formula": "Rb2Sc2NpS6", "space_group": "C2/m", "property": "effective masses", "method": {"name": "r²SCAN+rVV10 without spin–orbit coupling or phonons, as the bare bands' conductivity masses, averaged over each edge's carriers at 300 K", "program": "The DFT code and BoltzTraP2 26.3.1"}, "notes": ["A carrier's mass is the harmonic mean over directions.", "The distance to the next band is the least at one k-point, among the states within 0.1 eV of the edge.", "The masses are averaged over magnetic domains.", "The moments are held in their order, which a real crystal may have lost at 300 K. Another order, even of nearly the same energy, can halve or double a heavy mass.", "Values are capped at 50 mₑ. A heavier mass is only rough, and the interpolation's noise can make it far too light.", "In reality an actinide's 5f bands are much changed by spin–orbit coupling and by correlation, which are left out, so the figures for any edge that is made of them are only a rough guide.", "The remaining notes are on the crystal's structure and ground state.", "A partly filled 5f shell has several states in r²SCAN, and a calculation can end in one that is up to 0.1 eV per atom above the lowest, with another gap and another ranking of the magnetic orders.", "The ground state's moments on neptunium are the spins alone, without the orbital moments that spin–orbit coupling brings. The real moments on neptunium, and their order, may be quite different, or they may vanish.", "r²SCAN puts the filled 5f levels of neptunium too high and the empty ones too low, so the real gap may be much wider than r²SCAN's.", "With spin–orbit coupling a gap in r²SCAN+rVV10 is usually too narrow, so it needn't be nearer the real one than the gap without.", "r²SCAN+rVV10 can choose the wrong magnetic order, or give one to a crystal that really has none."], "caution": "Some of these results are doubtful; see the notes after them.", "values": {"electron_mass_mₑ": 4.4, "electron_masses_by_direction_mₑ": {"along a": 2.5, "along b": 3.6, "normal to the ab plane": "over 50"}, "electron_density_of_states_mass_mₑ": 5.4, "effective_density_of_conduction_states_at_300_K_per_cm3": 3.2e+20, "distance_to_the_next_conduction_band_of_its_spin_eV": 0.01, "hole_mass_mₑ": 7.3, "hole_masses_by_direction_mₑ": {"along b": 3.6, "along a": 7.7, "normal to the ab plane": "over 50"}, "hole_density_of_states_mass_mₑ": 7.6, "effective_density_of_valence_states_at_300_K_per_cm3": 5.2e+20, "distance_to_the_next_valence_band_of_its_spin_eV": 0.03}, "structure": {"cell": {"a": 6.636, "b": 11.555, "c": 8.056, "beta": 105.95}, "sites": [["Rb", "4g", 0, 0.1662, 0], ["Sc", "4h", 0, 0.3334, 0.5], ["Np", "2c", 0, 0, 0.5], ["S", "4i", 0.282, 0, 0.3159], ["S", "8j", 0.2319, 0.1713, 0.6834]], "relaxed_in": "r²SCAN+rVV10", "starting_structure": "a calculated one from the Alexandria database"}, "ground_state": {"method": "r²SCAN+rVV10", "program": "dft", "energy_above_hull_meV_per_atom": 0, "magnetic_order": "antiferromagnetic", "kind_of_order_is_decided_in_this_method": false}, "notes_on_the_results": {"notes": ["Electrons: 2.53 mₑ along a, 3.65 along b and 150 normal to the ab plane, with a harmonic mean of 4.44. Their density-of-states mass, with all bands and valleys, is 5.42 mₑ. At the edge's own wavevector, the next band of its spin lies 0.11 eV higher. Among the states within 0.1 eV of the edge, that vertical distance falls to about 0.01 eV.", "Holes: 3.61 mₑ along b, 7.65 along a and 530 normal to the ab plane, with a harmonic mean of 7.32. Their density-of-states mass, with all bands and valleys, is 7.58 mₑ. At the edge's own wavevector, the next band of its spin lies 0.11 eV lower. Among the states within 0.1 eV of the edge, that vertical distance falls to about 0.03 eV.", "The gap of these bands, 1.44 eV, is well under HSE06's, 2.92, so their edges may be other states than the real ones, or have other shapes.", "The magnetic cell is twice as large as the crystal's primitive cell. That folds the bands, so the next band can be the same one, brought from another wavevector.", "The remaining notes are on the crystal's structure and ground state.", "The magnetic order is undecided, since the orders that were compared may have ended in different structures or states."], "on_the_method": {"known_error": "We have no test on magnets or on bands as narrow as its electrons' and holes', whose masses depend strongly on the functional, and whose real carriers often hop as small polarons."}}, "run_times": {"this_property": ["r²SCAN+rVV10 single point with band energies, 4 runs (22 atoms, 90 k-points, spin-polarised): from 9.3 min (bands at 51 k-points) to 15 min (bands at 320 k-points) on 16 vCPUs, summing to 45 min.", "BoltzTraP2, band interpolation and Boltzmann transport (22 atoms, 14 bands, 297 irreducible k-points): 7 s on 4 vCPUs (AMD EPYC).", "Together these used 12 vCPU-hours."]}}